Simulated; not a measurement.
{"formula": "SrY2Ga6", "space_group": "P6/mmm", "property": "plasma frequency and Fermi velocity", "method": {"name": "r²SCAN", "program": "The DFT code and BoltzTraP2 26.3.1", "known_error": "In our tests on 28 metals, its plasma frequencies missed the measured ones by 13% in the median and were mostly too high, most of all in the magnets Fe and FeSn, at 1.7 and 2.6 times the measured."}, "notes": ["BoltzTraP2 interpolated the bands from 96 irreducible k-points. The sums over the Fermi surface are at 300 K, without spin–orbit coupling. The plasma frequency is Drude's, unscreened. All electrons are taken to have one mean free path λ, which isn't calculated. Correlations that make electrons heavier are left out."], "values": {"plasma_frequency_eV": 3.71, "rms_fermi_velocity_1e5_m_per_s": 5.52, "resistivity_times_mean_free_path_1e-16_ohm_m2": 21.4, "lowest_plasma_frequency_eV": 3.7, "highest_plasma_frequency_eV": 3.72, "resistivity_times_mean_free_path_along_best_axis_1e-16_ohm_m2": 19.4, "resistivity_times_mean_free_path_along_worst_axis_1e-16_ohm_m2": 22.6}, "structure": {"cell": {"a": 7.32, "c": 4.307}, "sites": [["Sr", "1a", 0, 0, 0], ["Y", "2c", "1/3", "2/3", 0], ["Ga", "6k", 0.3367, 0, 0.5]], "relaxed_in": "r²SCAN", "starting_structure": "a calculated one from the Alexandria database"}, "ground_state": {"method": "r²SCAN", "program": "dft", "energy_above_hull_meV_per_atom": 33, "magnetic_order": "none"}, "notes_on_the_results": {"notes": ["The plasma frequency is 3.72 eV in the ab plane and 3.70 along c, with a root mean square of 3.71. On their own k-mesh, these sums have 0.38 states per eV and atom at the Fermi level.", "The resistivity times λ is 22.6 × 10⁻¹⁶ Ω m² in the ab plane and 19.4 along c, with a harmonic mean of 21.4."]}, "run_times": {"this_property": ["r²SCAN single point with band energies, 2 runs (9 atoms, 243 k-points): 15 s (bands at 48 k-points) and 18 s (bands at 96 k-points) on 4 vCPUs (AMD EPYC).", "r²SCAN single point with band energies (9 atoms, 243 k-points, bands at 320 k-points): 12 s on 16 vCPUs (AMD EPYC).", "BoltzTraP2, band interpolation and Boltzmann transport, 2 runs (9 atoms, 7 bands): 8 s (96 irreducible k-points) and 9 s (48 irreducible k-points) on 4 vCPUs (AMD EPYC).", "Together these used 6.5 vCPU-minutes."]}}